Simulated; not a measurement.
{"formula": "Li2Fe2NpO6", "space_group": "C2/m", "property": "orbital make-up of the electronic states", "method": {"name": "r²SCAN+U (U = 2.5 eV on Fe and 1 eV on Np), with Löwdin's projections of the states", "program": "dft", "known_error": "We haven't tested it with a U on an f shell, and without a U another choice of orbitals often changes a share by 10 to 60% of itself, and typically moves a centre by 0.1 eV, or by 0.3 for an early metal's d and 0.7 for a metal's p."}, "notes": ["The DFT code projects the states on free atoms' orbitals, made orthogonal by Löwdin's method, and our own script averages over energy, so counts and shares are approximate.", "A shell's centre is the mean energy of the middle 80% of its filled states, over all its element's atoms, and its marks are the means around their 10% and 90% points. Its count includes its share of the bonds, so a formally empty shell has one too.", "What a shell has below the lowest energy that is counted, as in the 2s bands of N, O and F, is left out, so its count can be short.", "Energies are from the valence-band top, and states are counted down to −12 eV. A shell may have gaps between its marks, so its centre is a mean and needn't be a level. Weight in a distant band can pull a mark far out, and the centre too.", "The U lowers the filled states of the shell that it acts on and raises the empty ones, so these figures depend on its size.", "In reality the 5f states of Np are much changed by spin–orbit coupling and by correlation, which are left out, so their figures are only a rough guide.", "The shares of the highest filled and the lowest empty state are means over any states that are degenerate with them. Those within 0.3 eV can differ, since a flatter band nearby can outweigh that state.", "The rest of the states lies in shells that aren't named, such as most elements' outer s, or in no orbital, as between the atoms. Most metals' empty p shells aren't projected on, so their neighbours' counts and shares take in part of that weight.", "The d shell of Np is wide enough to take in part of the neighbours' states, so its weight in the filled states can be too high.", "The remaining notes are on the crystal's structure and ground state.", "The ground state's moments on neptunium are the spins alone, without the orbital moments that spin–orbit coupling brings. The real moments on neptunium, and their order, may be quite different, or they may vanish.", "In our tests on oxides, the gap in r²SCAN with a U missed measured ones by 0.5 eV on average, and was about as often too wide as too narrow.", "r²SCAN+U can choose the wrong magnetic order, or give one to a crystal that really has none."], "caution": "The crystal's structure or ground state is in some doubt; see the notes after the results.", "structure": {"cell": {"a": 5.741, "b": 8.767, "c": 5.496, "beta": 116.43}, "sites": [["Li", "4g", 0, 0.3455, 0], ["Fe", "4h", 0, 0.1792, 0.5], ["Np", "2a", 0, 0, 0], ["O", "4i", 0.2217, 0, 0.7817], ["O", "8j", 0.2161, 0.1767, 0.2476]], "relaxed_in": "r²SCAN+U (U = 2.5 eV on Fe and 1 eV on Np)", "starting_structure": "a calculated one from the Alexandria database"}, "values": {"filled_shells": {"Fe 3d": {"electrons_per_atom": 6.1, "centre_eV": -3.62, "lower_mark_eV": -6.0, "upper_mark_eV": -0.4}, "Np 6d": {"electrons_per_atom": 1.7, "centre_eV": -5.11, "lower_mark_eV": -6.3, "upper_mark_eV": -3.4}, "Np 5f": {"electrons_per_atom": 3.6, "centre_eV": -2.77, "lower_mark_eV": -4.7, "upper_mark_eV": -1.4}, "O 2p": {"electrons_per_atom": 4.9, "centre_eV": -3.82, "lower_mark_eV": -5.8, "upper_mark_eV": -1.8}}, "shares_within_0.3_eV_of_the_valence_band_top_percent": {"Fe 3d": 80, "O 2p": 13, "Np 5f": 6, "the rest": 1}, "shares_within_0.3_eV_of_the_conduction_band_bottom_percent": {"Np 5f": 84, "O 2p": 11, "Fe 3d": 3, "the rest": 2}, "shares_of_the_highest_filled_state_percent": {"Fe 3d": 85, "O 2p": 14, "Np 6d": 1, "the rest": 1}, "shares_of_the_lowest_empty_state_percent": {"Np 5f": 84, "O 2p": 8, "Fe 3d": 5, "the rest": 4}}, "ground_state": {"method": "r²SCAN+U", "program": "dft", "energy_above_hull_meV_per_atom": 188, "magnetic_order": "antiferromagnetic"}, "notes_on_the_results": {"notes": ["The remaining notes are on the crystal's structure and ground state.", "The electrons with a U may settle in several states, and this is the lowest that a search found in this cell."]}, "run_times": {"this_property": ["r²SCAN+U single point with density of states (22 atoms, 75 k-points, 847-point k-mesh for the density of states, spin-polarised): 3.4 min on 16 vCPUs (Intel Xeon)."]}}